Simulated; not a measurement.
{"formula": "W2Cr3Si", "space_group": "R-3m", "property": "Bader charges", "method": {"name": "r²SCAN, with Bader's analysis of the density", "program": "our DFT code", "known_error": "In our tests on over 100 crystals, our DFT code's and VASP's mean charges of an element differed by 0.01 e in the median, and by about 0.3 e at most, in perchlorates, where our DFT code's match a calculation with all the electrons."}, "notes": ["A Bader charge is not an oxidation state: in a salt it's usually smaller, and in an alloy it also counts how the atoms share the space.", "Our own script averages the atoms' charges, and gives any maximum of the density on a bond between two like atoms of a non-metal or metalloid to those atoms.", "Electrons between the atoms, as in an electride, count as an atom's unless the density has a maximum there.", "The values leave out spin–orbit coupling.", "The remaining notes are on the crystal's structure and ground state.", "r²SCAN puts the magnetic metals Cr, Fe and Co too low in energy beside many of their compounds, so one that has been made can seem unstable, most of all where that element is among its competing phases."], "caution": "The crystal's structure or ground state is in some doubt; see the notes after the results.", "structure": {"cell": {"a": 4.722, "c": 11.994}, "sites": [["W", "6c", 0, 0, 0.3765], ["Cr", "9d", 0.5, 0, 0.5], ["Si", "3a", 0, 0, 0]], "relaxed_in": "r²SCAN", "starting_structure": "a calculated one from the Alexandria database"}, "values": {"mean_charges_e": {"W": 0.09, "Cr": 0.21, "Si": -0.81}, "mean_basin_volumes_Å3": {"W": 16.2, "Cr": 10.4, "Si": 13.6}}, "ground_state": {"method": "r²SCAN", "program": "our DFT code", "energy_above_hull_meV_per_atom": 80, "magnetic_order": "ferrimagnetic", "kind_of_order_is_decided_in_this_method": false}, "notes_on_the_results": {"notes": ["The remaining notes are on the crystal's structure and ground state.", "The magnetic order is undecided, since the lowest states are too close to rank with confidence. DFT often gives a metal weak moments that the real one lacks, so this one's may not be real."]}, "run_times": {"this_property": ["Our DFT code, r²SCAN single point with Bader charges (12 atoms, 605 k-points, spin-polarised): 2.5 min on 16 vCPUs (Intel Xeon)."]}}